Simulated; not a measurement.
{"formula": "NaIO3", "space_group": "Pnma", "property": "dielectric response", "method": {"name": "r²SCAN perturbation theory, at 0 K", "program": "dft", "known_error": "In our tests against measurements, in r²SCAN, electronic permittivities of main-group and closed-shell compounds were typically 4% too high (65 crystals), and static ones under 20 were 4% off (85, mostly measured at room temperature)."}, "notes": ["The indices and the reflectance, at normal incidence, hold well below the gap and above the vibrations, and the polarisability is by Clausius and Mossotti's relation. A single permittivity is a mean over directions, and the single index and the reflectance follow from the mean electronic permittivity. The principal indices are listed lowest first, and the birefringence is their spread.", "Tensors have x along a and y in the plane of a and b, and a Born tensor is that of the atom at its site's listed position, with a row for each direction of the field. An element's sites are numbered in the structure's order.", "The listed frequencies are harmonic, at Γ and transverse, with each degenerate set given once. Stability away from Γ wasn't calculated.", "The values leave out spin–orbit coupling.", "The remaining notes are on the crystal's structure and ground state.", "The gap in r²SCAN is typically 20 to 30% too narrow, by our tests."], "structure": {"cell": {"a": 6.4, "b": 8.066, "c": 5.726}, "sites": [["Na", "4a", 0, 0, 0], ["I", "4c", 0.0108, 0.25, 0.4887], ["O", "4c", 0.0938, 0.25, 0.7904], ["O", "8d", 0.1654, 0.0823, 0.3643]], "relaxed_in": "r²SCAN", "starting_structure": "a measured one from the Crystallography Open Database"}, "values": {"static_permittivity": 11.6, "electronic_permittivity": 3.21, "ionic_permittivity": 8.38, "refractive_index": 1.79, "principal_refractive_indices": [1.699, 1.803, 1.868], "birefringence": 0.169, "reflectance_below_the_gap": 0.08, "electronic_polarisability_Å3_per_formula_unit": 7.48, "static_permittivity_tensor": [[5.83, 0, 0], [0, 23.2, 0], [0, 0, 5.76]], "electronic_permittivity_tensor": [[2.88, 0, 0], [0, 3.49, 0], [0, 0, 3.25]], "born_charges_e": [{"site": "Na", "mean": 1.15, "tensor": [[1.13, -0.02, -0.09], [-0.07, 1.1, 0.17], [0.07, -0.17, 1.23]]}, {"site": "I", "mean": 3.23, "tensor": [[2.48, 0, -0.05], [0, 3.97, 0], [-0.32, 0, 3.25]]}, {"site": "O1", "mean": -1.45, "tensor": [[-1.18, 0, -0.18], [0, -1.03, 0], [-0.61, 0, -2.14]]}, {"site": "O2", "mean": -1.47, "tensor": [[-1.21, 0, 0.17], [0.53, -2.02, -0.2], [0.49, -0.36, -1.17]]}], "infrared_active_frequencies_cm-1": [63, 76, 87, 139, 168, 181, 188, 191, 193, 200, 207, 212, 227, 237, 245, 326, 347, 349, 365, 398, 737, 758, 776, 788, 798], "permittivity_that_each_adds": [5.52, 0.14, 0.01, 0.39, 0.43, 0.07, 0.06, 0.15, 0.01, 0.13, 0.13, 0.0, 0.02, 0.09, 0.15, 0.14, 0.01, 0.15, 0.33, 0.01, 0.21, 0.19, 0.03, 0.01, 0.01], "other_optical_frequencies_cm-1": [67, 73, 76, 80, 97, 97, 116, 136, 139, 166, 178, 195, 198, 205, 215, 232, 232, 255, 331, 337, 338, 344, 360, 380, 406, 738, 744, 749, 755, 778, 783, 791], "highest_polar_longitudinal_frequency_cm-1": 831}, "measured": ["Measured: refractive index 1.74 (orthorhombic, at 589 nm, greatest principal value).", "Measured: refractive index 1.58 (orthorhombic, at 589 nm, least principal value)."], "ground_state": {"method": "r²SCAN", "program": "dft", "energy_above_hull_meV_per_atom": 0, "magnetic_order": "none"}, "notes_on_the_results": {"notes": ["Of the 8.38 that the ions add to the mean permittivity, 5.52 comes from the vibration at 63 cm⁻¹ (kinetic energy 72% O and 19% Na). The polar vibrations' mean frequency, weighted by what each adds and taken over inverse squares, is 76 cm⁻¹.", "The lowest optical vibration's kinetic energy is 72% O and 19% Na, and the highest one's 92% O.", "The structure's symmetry forbids piezoelectricity."]}, "run_times": {"this_property": ["r²SCAN DFPT Γ-point phonons, permittivity and Born charges with their ground state (20 atoms, 36 k-points, further k-points of its own for the field's response): 40 s on 16 vCPUs (AMD EPYC)."]}}